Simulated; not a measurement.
{"formula": "Zr2Pd3Zn2", "space_group": "C2/m", "property": "Bader charges", "method": {"name": "r²SCAN, with Bader's analysis of the density", "program": "our DFT code", "known_error": "In our tests on over 100 crystals, our DFT code's and VASP's mean charges of an element differed by 0.01 e in the median, and by about 0.3 e at most, in perchlorates, where our DFT code's match a calculation with all the electrons."}, "notes": ["Sites are numbered by element in the order of the structure's list, and are given only where an element's atoms differ by 0.05 e or more.", "A Bader charge is not an oxidation state: in a salt it's usually smaller, and in an alloy it also counts how the atoms share the space.", "Our own script averages the atoms' charges, and gives any maximum of the density on a bond between two like atoms of a non-metal or metalloid to those atoms.", "Electrons between the atoms, as in an electride, count as an atom's unless the density has a maximum there."], "structure": {"cell": {"a": 8.992, "b": 4.268, "c": 6.413, "beta": 104.63}, "sites": [["Zr", "4i", 0.372, 0, 0.2078], ["Pd", "2a", 0, 0, 0], ["Pd", "4i", 0.3189, 0, 0.7704], ["Zn", "4i", 0.111, 0, 0.4181]], "relaxed_in": "r²SCAN", "starting_structure": "a calculated one from the Alexandria database"}, "values": {"mean_charges_e": {"Zr": 1.68, "Pd": -1.07, "Zn": -0.08}, "charges_of_unlike_sites_e": {"Pd1": -0.84, "Pd2": -1.18}, "mean_basin_volumes_Å3": {"Zr": 14.5, "Pd": 20.0, "Zn": 15.0}}, "ground_state": {"method": "r²SCAN", "program": "our DFT code", "energy_above_hull_meV_per_atom": 74, "magnetic_order": "none"}, "run_times": {"this_property": ["Our DFT code, r²SCAN single point with Bader charges (7 atoms, 784 k-points): 23 s on 16 vCPUs (Intel Xeon)."]}}